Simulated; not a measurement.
{"formula": "K2WO4", "space_group": "C2/m", "property": "Seebeck coefficient against doping and temperature", "of": {"carriers": "electrons"}, "method": {"name": "Boltzmann equation at a constant relaxation time, on HSE06's bands with spin–orbit coupling, as our own script fitted them to its levels and r²SCAN's", "program": "The DFT code and BoltzTraP2 26.3.1", "known_error": "In our only tests with gaps over 1 eV in r²SCAN, on three oxides and TiCoSb, whose gaps reach 2.2 eV, it fell short of all 14 measured coefficients, typically by a third."}, "notes": ["BoltzTraP2 interpolated the bands from 123 k-points that symmetry leaves distinct, and misses further points near the edges by about 2 meV.", "Each mass is that of one parabolic band with as many electrons and the same conductivity or Seebeck coefficient.", "The values without an axis are for grains of all orientations side by side. In so low a symmetry the axes are the conductivity's principal ones, which are found anew at each doping and temperature.", "While one sign of carrier conducts, the coefficient depends on how the relaxation time changes with energy, and not on its length. The second set of values has scattering in proportion to the density of states, which in doped crystals missed measurements by more, nearly always falling short, and sometimes had the wrong sign.", "The highest power factor is sought among the dopings of 10¹⁷ to 10²¹ per cm³ that give the coefficient the carriers' own sign, and leave the Fermi level within 0.5 eV of the gap.", "Doping only moves the Fermi level in the static crystal's bands, which is crude at 10²¹ per cm³. Phonon drag and polarons are left out, and whether the crystal can be so doped or so heated isn't calculated.", "The remaining notes are on the crystal's structure and ground state.", "In a wide-gap oxide of Ti, V, Nb, Ta, Mo or W, the gap in r²SCAN is typically 0 to 15% below the measured edge of absorption, by our tests."], "structure": {"cell": {"a": 12.377, "b": 6.088, "c": 7.536, "beta": 115.78}, "sites": [["K", "4i", 0.0084, 0, 0.2337], ["K", "4i", 0.3448, 0, 0.2528], ["W", "4i", 0.3244, 0, 0.774], ["O", "4i", 0.1674, 0, 0.6158], ["O", "4i", 0.4125, 0, 0.6394], ["O", "8j", 0.1424, 0.2615, 0.0749]], "relaxed_in": "r²SCAN", "starting_structure": "a measured one from the Crystallography Open Database"}, "values": {"net_doping_per_cm3": [1e+18, 1e+19, 1e+20, 1e+21], "seebeck_coefficient_microvolt_per_K": {"300 K": [-425, -233, -85, -19], "600 K": [-520, -324, -146, -43], "900 K": [-580, -383, -197, -72]}, "seebeck_coefficient_with_scattering_by_density_of_states_microvolt_per_K": {"300 K": [-373, -186, -60, 20], "600 K": [-466, -272, -99, 43], "900 K": [-518, -321, -134, 27]}, "seebeck_coefficient_by_axis_microvolt_per_K": {"best conducting": {"300 K": [-423, -232, -92, -24], "600 K": [-529, -334, -160, -49], "900 K": [-595, -398, -213, -77]}, "second": {"300 K": [-426, -234, -84, -21], "600 K": [-520, -324, -148, -49], "900 K": [-584, -388, -203, -78]}, "third": {"300 K": [-425, -233, -77, 21], "600 K": [-509, -312, -123, 2], "900 K": [-553, -355, -162, -33]}}, "conductivity_over_relaxation_time_1e18_per_ohm_m_s": {"300 K": [0.047, 0.47, 4.6, 25], "600 K": [0.045, 0.45, 4.4, 23], "900 K": [0.04, 0.39, 3.7, 19]}, "conductivity_over_relaxation_time_by_axis_1e18_per_ohm_m_s": {"best conducting": {"300 K": [0.052, 0.51, 5.1, 40], "600 K": [0.051, 0.51, 5.2, 35], "900 K": [0.047, 0.47, 4.6, 28]}, "second": {"300 K": [0.048, 0.48, 4.7, 30], "600 K": [0.046, 0.46, 4.5, 27], "900 K": [0.041, 0.41, 3.8, 22]}, "third": {"300 K": [0.041, 0.41, 3.9, 5.7], "600 K": [0.039, 0.38, 3.5, 7.2], "900 K": [0.031, 0.31, 2.7, 7.7]}}, "fermi_level_above_the_conduction_band_bottom_eV": {"300 K": [-0.06, 0.0, 0.12, 0.42], "600 K": [-0.18, -0.06, 0.1, 0.39], "900 K": [-0.33, -0.15, 0.06, 0.34]}, "conductivity_mass_in_electron_masses": {"300 K": [0.6, 0.6, 0.62, 1.1], "600 K": [0.62, 0.62, 0.64, 1.2], "900 K": [0.71, 0.71, 0.76, 1.5]}, "seebeck_mass_in_electron_masses": {"300 K": [0.59, 0.59, 0.64, 0.64], "600 K": [0.62, 0.62, 0.63, 0.73], "900 K": [0.65, 0.66, 0.67, 0.82]}, "highest_power_factor_over_relaxation_time_1e10_W_per_m_K2_s": {"300 K": 3.4, "600 K": 9.4, "900 K": 15}, "doping_at_that_power_factor_per_cm3": {"300 K": 7e+19, "600 K": 1e+20, "900 K": 2e+20}, "seebeck_coefficient_at_that_power_factor_microvolt_per_K": {"300 K": -104, "600 K": -138, "900 K": -155}, "gap_of_these_bands_eV": 6.2}, "ground_state": {"method": "r²SCAN", "program": "dft", "energy_above_hull_meV_per_atom": 0, "magnetic_order": "none"}, "notes_on_the_results": {"notes": ["The bands are r²SCAN's, corrected by a fit to HSE06's own levels at 38 k-points. Near the edges the fit misses a point that is left out of it by about 4 meV, on average.", "The bands have a gap of 6.20 eV, against a gap of 5.25 eV in r²SCAN with spin–orbit coupling.", "Within 0.3 eV of their bottom, the conduction bands have minima at Γ (one valley)."]}, "run_times": {"this_property": ["r²SCAN+SOC single point with band energies, 6 runs (14 atoms, 36 k-points): from 7 s (bands at 7 k-points) to 23 s (bands at 69 k-points) on 16 vCPUs (AMD EPYC), summing to 78 s.", "Gaussian-process model of a hybrid's correction to the bands, 3 runs: 1 to 3 s each on 4 vCPUs (AMD EPYC), summing to 6 s.", "HSE06+SOC single point with band energies, 2 runs (14 atoms, 16 k-points, light settings): 62 s (bands at 13 k-points) and 2.6 min (bands at 18 k-points) on 16 vCPUs.", "BoltzTraP2, band interpolation and Boltzmann transport (14 atoms, 16 bands, 123 irreducible k-points): 10 s on 4 vCPUs (AMD EPYC).", "BoltzTraP2, band interpolation and search for valleys (14 atoms, 16 bands, 123 irreducible k-points): 5 s on 4 vCPUs (AMD EPYC).", "Together these used 80 vCPU-minutes."]}}